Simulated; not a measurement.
{"formula": "Ca2MgZn4Si3", "space_group": "P-4m2", "property": "relaxed structure and formation energy", "method": {"name": "r²SCAN", "program": "dft", "known_error": "On alloys and other crystals with few anions or none in our tests, it missed measured formation enthalpies by 0.05 eV per atom and volumes by 1.5% on average. Its competing phases and elements may have used any of our builds. Put on one zero, their energies agreed within 0.13 meV per atom in nine of ten, but about one magnetic run in fifty ended in another state."}, "notes": ["A learned potential took the relaxation's first steps, and DFT finished it. No distortion of lower symmetry was looked for, except any that an order of spins or orbitals brings, so the crystal may be unstable against one.", "The hull is built from a list of measured and predicted phases of these elements, in the same method. Most of those were relaxed by a learned potential and then loosely by DFT, which in a few left the potential's cell as it was.", "The states at the Fermi level are averaged over about 0.1 eV.", "A label such as Zn1 counts that element's sites, in the structure's order.", "Our list of phases has no other structure of this formula, so none was compared."], "structure": {"cell": {"a": 4.119, "c": 10.863}, "sites": [["Ca", "2g", 0, 0.5, 0.2635], ["Mg", "1a", 0, 0, 0], ["Zn", "1c", 0.5, 0.5, 0.5], ["Zn", "1d", 0, 0, 0.5], ["Zn", "2g", 0, 0.5, 0.8545], ["Si", "1b", 0.5, 0.5, 0], ["Si", "2g", 0, 0.5, 0.6342]], "relaxed_in": "r²SCAN", "before_relaxation": {"source": "a calculated one from the Alexandria database", "space_group": "P-4m2", "cell": {"a": 4.149, "c": 10.971}, "sites": [["Ca", "2g", 0, 0.5, 0.2644], ["Mg", "1a", 0, 0, 0], ["Zn", "1c", 0.5, 0.5, 0.5], ["Zn", "1d", 0, 0, 0.5], ["Zn", "2g", 0, 0.5, 0.8541], ["Si", "1b", 0.5, 0.5, 0], ["Si", "2g", 0, 0.5, 0.6339]]}}, "values": {"formation_energy_eV_per_atom": -0.332, "energy_above_hull_meV_per_atom": 43, "cohesive_energy_eV_per_atom": 2.91, "band_gap_eV": 0.0, "states_at_fermi_level_per_eV_per_atom": 0.19, "unenhanced_sommerfeld_coefficient_mJ_per_K2_per_mol_of_atoms": 0.46, "density_g_per_cm3": 4.06, "volume_Å3_per_atom": 18.43, "magnetic_order": "none", "dimensions_of_bonding": 3, "is_polar": false, "nearest_neighbours_Å": {"Zn–Si": 2.39, "Mg–Zn": 2.6, "Ca–Si": 3.12}, "neighbours": {"Ca": "6 Si (4 at 3.12 and 2 at 3.53 Å), 8 Zn (4 at 3.18 and 4 at 3.29 Å) and 2 Mg at 3.53 Å [1 more Si at 4.03 Å]", "Mg": "4 Zn at 2.60 Å, 4 Si at 2.91 Å and 4 Ca at 3.53 Å [distorted cuboctahedron]", "Zn1 and Zn2": "4 Si at 2.52 Å, 4 Zn at 2.91 Å and 4 Ca at 3.29 Å", "Zn3": "3 Si (1 at 2.39 and 2 at 2.60 Å), 2 Mg at 2.60 Å and 4 Ca at 3.18 Å", "Si1": "4 Zn at 2.60 Å, 4 Mg at 2.91 Å and 4 Ca at 3.53 Å [distorted cuboctahedron]", "Si2": "5 Zn (1 at 2.39 and 4 at 2.52 Å) and 4 Ca at 3.12 Å"}, "lowest_mixture_of_other_formulas": [{"formula": "Ca2Zn5Si3", "space_group": "P4mm", "share_of_atoms": 0.571, "formation_energy_eV_per_atom": -0.361, "structure_is_by_analogy": true}, {"formula": "CaZnSi", "space_group": "P6_3/mmc", "share_of_atoms": 0.257, "formation_energy_eV_per_atom": -0.53, "structure_is_from": "the Materials Project"}, {"formula": "Mg2Si", "space_group": "Fm-3m", "share_of_atoms": 0.129, "formation_energy_eV_per_atom": -0.204, "structure_is_from": "the Materials Project"}, {"formula": "MgZn2", "space_group": "P6_3/mmc", "share_of_atoms": 0.043, "formation_energy_eV_per_atom": -0.165, "structure_is_from": "the Materials Project"}], "energy_above_that_mixture_meV_per_atom": 43}, "notes_on_the_results": {"notes": ["The formation energy is relative to fcc Ca, hcp Mg, hcp Zn and diamond Si.", "No lower state came from starting with parallel spins.", "Its electrons could fill whole bands, but these overlap the next by at least 1.95 eV."]}, "run_times": {"relaxation_and_ground_state": ["The learned potential PET-MAD, first guess at the structure, which DFT may not use (10 atoms): 12 s on 4 vCPUs (AMD EPYC).", "r²SCAN single point, 5 runs (10 atoms): from 10 s (196 k-points, light settings) to 20 s (486 k-points) on 4 vCPUs (AMD EPYC), summing to 84 s.", "r²SCAN relaxation (10 atoms, 196 k-points, 6 steps): 25 s on 4 vCPUs (AMD EPYC).", "r²SCAN single point with band energies (10 atoms, 256 k-points, bands at 126 k-points): 12 s on 16 vCPUs (AMD EPYC).", "Together these used 11 vCPU-minutes."]}}